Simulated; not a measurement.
{"formula": "LiMgCoF6", "space_group": "P4_2nm", "property": "altermagnetism and spin splitting", "method": {"name": "r²SCAN+U (U = 2.3 eV on Co)", "program": "dft", "known_error": "Its classing of a given order agreed with a second analysis for all 137 antiferromagnets in our tests, so it is as sure as the calculated order and structure."}, "notes": ["These values belong to the calculated collinear order, which may well not be the real one, and another order would have others.", "In the calculated order, spins are opposed in half of the Co–Co pairs at 4.58 Å and in half at 5.58 Å. The real crystal's pattern can be another.", "The remaining notes are on the crystal's structure and ground state.", "In our tests on five chlorides and bromides, the gap in r²SCAN with a U was up to 1.5 eV too narrow. We have tested no fluoride, whose gap may be several eV too narrow.", "r²SCAN+U can choose the wrong magnetic order, or give one to a crystal that really has none."], "values": {"is_altermagnet": false, "largest_spin_moment_within_a_sphere_μB": 3.16, "best_other_order_less_best_altermagnet_meV_per_magnetic_atom": -1.5}, "structure": {"cell": {"a": 4.579, "c": 9.088}, "sites": [["Li", "2a", 0, 0, 0], ["Mg", "2a", 0, 0, 0.338], ["Co", "2a", 0, 0, 0.6708], ["F", "4c", 0.1946, 0.1946, 0.5083], ["F", "4c", 0.198, 0.198, 0.8311], ["F", "4c", 0.2097, 0.2097, 0.1746]], "relaxed_in": "r²SCAN+U (U = 2.3 eV on Co)", "starting_structure": "a calculated one from the Alexandria database"}, "ground_state": {"method": "r²SCAN+U", "program": "dft", "energy_above_hull_meV_per_atom": 5, "magnetic_order": "antiferromagnetic"}, "notes_on_the_results": {"notes": ["It isn't an altermagnet, since a translation takes one spin's atoms to the other's, which makes the two spins' bands the same at every k-point. Of the orders that were searched, the best altermagnet lies 1.5 meV per Co higher. That compares the best order of each sort on the structure and k-points of the search's rougher runs, and so leaves out what each gains by relaxing."]}}